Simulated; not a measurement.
{"formula": "Ga2V4O9", "space_group": "C2/c", "property": "infrared spectrum", "method": {"name": "r²SCAN+U (U = 1 eV on V), from the harmonic vibrations at Γ and the Born charges, with those charges from Berry phases, and with the electronic permittivity in HSE06", "program": "dft", "known_error": "In our tests of r²SCAN on 200 measured infrared and Raman lines of 41 crystals, half of the frequencies were within 1.6% and nine in ten within 7%, soft ones worst, but no intensity was compared with a measurement; none of those tests was on a magnet."}, "notes": ["In our tests HSE06's electronic permittivity was 5% below the measured one in MnO, and 7 to 25% below PBEsol+U's in four oxides.", "By symmetry, the optical modes are 22Ag + 23Bg, seen in Raman spectra alone; and 21Au + 21Bu, seen in infrared spectra alone.", "Only a few kinds of bond are examined in naming a mode's motion, so it may also stretch others.", "The lines are at their harmonic, transverse frequencies. Stability away from Γ wasn't calculated. Intensities are areas, averaged over directions and for a mole of the formula as it's written. A relative one has the largest as 100, and is null where symmetry forbids the line. Brackets give the direction of the field that is absorbed. Only the main shares of the kinetic energy are given.", "The remaining notes are on the crystal's structure and ground state.", "In our tests on oxides, the gap in r²SCAN with a U missed measured ones by 0.5 eV on average, and was about as often too wide as too narrow.", "r²SCAN+U can choose the wrong magnetic order, or give one to a crystal that really has none.", "With a U, an order of the d orbitals can distort a crystal far more than it really does."], "caution": "Some of these results are doubtful; see the notes after them.", "values": {"infrared_active_lines": 42, "strongest_line_cm-1": 454, "its_intensity_km_per_mol": 2099, "total_intensity_km_per_mol": 14668, "highest_polar_longitudinal_frequency_cm-1": 742, "lines": [{"frequency_cm-1": 95, "symmetry": "Au (∥ b)", "relative_intensity": 0, "raman_active": false, "kinetic_energy": "V 44%, Ga 33%, O 23%"}, {"frequency_cm-1": 96, "symmetry": "Bu (⊥ b)", "relative_intensity": 0, "raman_active": false, "kinetic_energy": "V 39%, Ga 35%, O 26%"}, {"frequency_cm-1": 97, "symmetry": "Ag", "relative_intensity": null, "raman_active": true, "kinetic_energy": "V 42%, Ga 31%, O 27%"}, {"frequency_cm-1": 108, "symmetry": "Bg", "relative_intensity": null, "raman_active": true, "kinetic_energy": "V 36%, Ga 34%, O 29%"}, {"frequency_cm-1": 159, "symmetry": "Bg", "relative_intensity": null, "raman_active": true, "kinetic_energy": "Ga 83%, O 16%"}, {"frequency_cm-1": 173, "symmetry": "Bu (⊥ b)", "relative_intensity": 7, "raman_active": false, "kinetic_energy": "Ga 61%, V 30%"}, {"frequency_cm-1": 174, "symmetry": "Ag", "relative_intensity": null, "raman_active": true, "kinetic_energy": "Ga 77%"}, {"frequency_cm-1": 176, "symmetry": "Bg", "relative_intensity": null, "raman_active": true, "kinetic_energy": "Ga 71%, V 17%"}, {"frequency_cm-1": 179, "symmetry": "Au (∥ b)", "relative_intensity": 0, "raman_active": false, "kinetic_energy": "V 70%, O 26%"}, {"frequency_cm-1": 189, "symmetry": "Au (∥ b)", "relative_intensity": 0, "raman_active": false, "kinetic_energy": "V 60%, O 29%"}, {"frequency_cm-1": 201, "symmetry": "Bg", "relative_intensity": null, "raman_active": true, "kinetic_energy": "V 82%"}, {"frequency_cm-1": 202, "symmetry": "Ag", "relative_intensity": null, "raman_active": true, "kinetic_energy": "V 62%, Ga 33%"}, {"frequency_cm-1": 213, "symmetry": "Bu (⊥ b)", "relative_intensity": 5, "raman_active": false, "kinetic_energy": "V 70%, O 29%"}, {"frequency_cm-1": 216, "symmetry": "Au (∥ b)", "relative_intensity": 0, "raman_active": false, "kinetic_energy": "Ga 73%, V 22%"}, {"frequency_cm-1": 235, "symmetry": "Ag", "relative_intensity": null, "raman_active": true, "kinetic_energy": "V 54%, Ga 29%, O 17%"}, {"frequency_cm-1": 242, "symmetry": "Bg", "relative_intensity": null, "raman_active": true, "kinetic_energy": "V 54%, Ga 28%, O 18%"}, {"frequency_cm-1": 250, "symmetry": "Ag", "relative_intensity": null, "raman_active": true, "kinetic_energy": "V 53%, Ga 41%"}, {"frequency_cm-1": 253, "symmetry": "Au (∥ b)", "relative_intensity": 0, "raman_active": false, "kinetic_energy": "Ga 46%, V 44%"}, {"frequency_cm-1": 255, "symmetry": "Bu (⊥ b)", "relative_intensity": 2, "raman_active": false, "kinetic_energy": "Ga 42%, V 37%, O 21%"}, {"frequency_cm-1": 259, "symmetry": "Bg", "relative_intensity": null, "raman_active": true, "kinetic_energy": "V 77%, Ga 15%"}, {"frequency_cm-1": 272, "symmetry": "Bu (⊥ b)", "relative_intensity": 22, "raman_active": false, "kinetic_energy": "Ga 53%, O 25%, V 22%"}, {"frequency_cm-1": 277, "symmetry": "Bg", "relative_intensity": null, "raman_active": true, "kinetic_energy": "V 58%, O 34%"}, {"frequency_cm-1": 282, "symmetry": "Ag", "relative_intensity": null, "raman_active": true, "kinetic_energy": "O 55%, V 39%"}, {"frequency_cm-1": 282, "symmetry": "Au (∥ b)", "relative_intensity": 11, "raman_active": false, "kinetic_energy": "Ga 57%, V 26%, O 17%"}, {"frequency_cm-1": 290, "symmetry": "Bu (⊥ b)", "relative_intensity": 6, "raman_active": false, "kinetic_energy": "O 63%, Ga 19%, V 18%"}, {"frequency_cm-1": 295, "symmetry": "Ag", "relative_intensity": null, "raman_active": true, "kinetic_energy": "O 43%, V 33%, Ga 24%"}, {"frequency_cm-1": 304, "symmetry": "Bg", "relative_intensity": null, "raman_active": true, "kinetic_energy": "O 73%, V 21%"}, {"frequency_cm-1": 307, "symmetry": "Ag", "relative_intensity": null, "raman_active": true, "kinetic_energy": "V 48%, O 36%, Ga 16%"}, {"frequency_cm-1": 309, "symmetry": "Au (∥ b)", "relative_intensity": 0, "raman_active": false, "kinetic_energy": "O 83%"}, {"frequency_cm-1": 312, "symmetry": "Bu (⊥ b)", "relative_intensity": 9, "raman_active": false, "kinetic_energy": "V 49%, O 44%"}, {"frequency_cm-1": 317, "symmetry": "Au (∥ b)", "relative_intensity": 2, "raman_active": false, "kinetic_energy": "V 65%, O 28%"}, {"frequency_cm-1": 318, "symmetry": "Bu (⊥ b)", "relative_intensity": 78, "raman_active": false, "kinetic_energy": "O 61%, V 32%"}, {"frequency_cm-1": 322, "symmetry": "Ag", "relative_intensity": null, "raman_active": true, "kinetic_energy": "V 53%, O 36%"}, {"frequency_cm-1": 327, "symmetry": "Bg", "relative_intensity": null, "raman_active": true, "kinetic_energy": "O 46%, V 44%"}, {"frequency_cm-1": 335, "symmetry": "Bg", "relative_intensity": null, "raman_active": true, "kinetic_energy": "V 48%, O 46%"}, {"frequency_cm-1": 336, "symmetry": "Bu (⊥ b)", "relative_intensity": 32, "raman_active": false, "kinetic_energy": "V 64%, O 30%"}, {"frequency_cm-1": 337, "symmetry": "Au (∥ b)", "relative_intensity": 60, "raman_active": false, "kinetic_energy": "O 72%, V 26%", "motion": "stretches V–O"}, {"frequency_cm-1": 345, "symmetry": "Ag", "relative_intensity": null, "raman_active": true, "kinetic_energy": "V 53%, O 39%"}, {"frequency_cm-1": 349, "symmetry": "Ag", "relative_intensity": null, "raman_active": true, "kinetic_energy": "V 55%, O 43%"}, {"frequency_cm-1": 354, "symmetry": "Bg", "relative_intensity": null, "raman_active": true, "kinetic_energy": "O 58%, V 33%"}, {"frequency_cm-1": 362, "symmetry": "Au (∥ b)", "relative_intensity": 3, "raman_active": false, "kinetic_energy": "V 57%, O 26%, Ga 17%"}, {"frequency_cm-1": 365, "symmetry": "Bu (⊥ b)", "relative_intensity": 32, "raman_active": false, "kinetic_energy": "V 54%, O 44%"}, {"frequency_cm-1": 371, "symmetry": "Bg", "relative_intensity": null, "raman_active": true, "kinetic_energy": "O 69%, V 27%"}, {"frequency_cm-1": 378, "symmetry": "Bg", "relative_intensity": null, "raman_active": true, "kinetic_energy": "O 71%, V 25%"}, {"frequency_cm-1": 378, "symmetry": "Ag", "relative_intensity": null, "raman_active": true, "kinetic_energy": "O 73%, V 26%"}, {"frequency_cm-1": 380, "symmetry": "Bu (⊥ b)", "relative_intensity": 16, "raman_active": false, "kinetic_energy": "O 87%"}, {"frequency_cm-1": 394, "symmetry": "Bg", "relative_intensity": null, "raman_active": true, "kinetic_energy": "O 63%, V 35%"}, {"frequency_cm-1": 398, "symmetry": "Au (∥ b)", "relative_intensity": 1, "raman_active": false, "kinetic_energy": "O 65%, V 31%"}, {"frequency_cm-1": 405, "symmetry": "Bu (⊥ b)", "relative_intensity": 3, "raman_active": false, "kinetic_energy": "O 87%"}, {"frequency_cm-1": 416, "symmetry": "Ag", "relative_intensity": null, "raman_active": true, "kinetic_energy": "O 83%", "motion": "stretches V–O"}, {"frequency_cm-1": 419, "symmetry": "Bu (⊥ b)", "relative_intensity": 11, "raman_active": false, "kinetic_energy": "O 85%"}, {"frequency_cm-1": 419, "symmetry": "Au (∥ b)", "relative_intensity": 0, "raman_active": false, "kinetic_energy": "O 87%"}, {"frequency_cm-1": 422, "symmetry": "Bg", "relative_intensity": null, "raman_active": true, "kinetic_energy": "O 93%", "motion": "stretches V–O"}, {"frequency_cm-1": 428, "symmetry": "Ag", "relative_intensity": null, "raman_active": true, "kinetic_energy": "O 85%"}, {"frequency_cm-1": 431, "symmetry": "Au (∥ b)", "relative_intensity": 0, "raman_active": false, "kinetic_energy": "O 80%, V 17%"}, {"frequency_cm-1": 434, "symmetry": "Ag", "relative_intensity": null, "raman_active": true, "kinetic_energy": "O 88%", "motion": "stretches V–O"}, {"frequency_cm-1": 435, "symmetry": "Bg", "relative_intensity": null, "raman_active": true, "kinetic_energy": "O 96%"}, {"frequency_cm-1": 441, "symmetry": "Ag", "relative_intensity": null, "raman_active": true, "kinetic_energy": "O 77%, V 22%", "motion": "stretches V–O"}, {"frequency_cm-1": 445, "symmetry": "Bu (⊥ b)", "relative_intensity": 100, "raman_active": false, "kinetic_energy": "O 80%, V 16%", "motion": "stretches V–O"}, {"frequency_cm-1": 454, "symmetry": "Au (∥ b)", "relative_intensity": 100, "raman_active": false, "kinetic_energy": "O 85%", "motion": "stretches V–O"}, {"frequency_cm-1": 457, "symmetry": "Bg", "relative_intensity": null, "raman_active": true, "kinetic_energy": "O 91%", "motion": "stretches V–O"}, {"frequency_cm-1": 466, "symmetry": "Bu (⊥ b)", "relative_intensity": 13, "raman_active": false, "kinetic_energy": "O 86%", "motion": "stretches V–O"}, {"frequency_cm-1": 468, "symmetry": "Au (∥ b)", "relative_intensity": 17, "raman_active": false, "kinetic_energy": "O 81%, V 18%", "motion": "stretches V–O"}, {"frequency_cm-1": 496, "symmetry": "Bu (⊥ b)", "relative_intensity": 71, "raman_active": false, "kinetic_energy": "O 93%", "motion": "stretches V–O"}, {"frequency_cm-1": 522, "symmetry": "Bg", "relative_intensity": null, "raman_active": true, "kinetic_energy": "O 93%", "motion": "stretches V–O"}, {"frequency_cm-1": 525, "symmetry": "Bu (⊥ b)", "relative_intensity": 29, "raman_active": false, "kinetic_energy": "O 93%", "motion": "stretches V–O"}, {"frequency_cm-1": 534, "symmetry": "Au (∥ b)", "relative_intensity": 22, "raman_active": false, "kinetic_energy": "O 93%", "motion": "stretches Ga–O and V–O"}, {"frequency_cm-1": 536, "symmetry": "Ag", "relative_intensity": null, "raman_active": true, "kinetic_energy": "O 96%", "motion": "stretches V–O"}, {"frequency_cm-1": 542, "symmetry": "Au (∥ b)", "relative_intensity": 18, "raman_active": false, "kinetic_energy": "O 93%", "motion": "stretches V–O"}, {"frequency_cm-1": 552, "symmetry": "Ag", "relative_intensity": null, "raman_active": true, "kinetic_energy": "O 92%", "motion": "stretches V–O"}, {"frequency_cm-1": 558, "symmetry": "Au (∥ b)", "relative_intensity": 9, "raman_active": false, "kinetic_energy": "O 94%", "motion": "stretches V–O"}, {"frequency_cm-1": 566, "symmetry": "Bg", "relative_intensity": null, "raman_active": true, "kinetic_energy": "O 96%", "motion": "stretches V–O"}, {"frequency_cm-1": 567, "symmetry": "Bu (⊥ b)", "relative_intensity": 8, "raman_active": false, "kinetic_energy": "O 92%", "motion": "stretches Ga–O and V–O"}, {"frequency_cm-1": 581, "symmetry": "Bu (⊥ b)", "relative_intensity": 4, "raman_active": false, "kinetic_energy": "O 98%", "motion": "stretches V–O"}, {"frequency_cm-1": 584, "symmetry": "Ag", "relative_intensity": null, "raman_active": true, "kinetic_energy": "O 96%", "motion": "stretches V–O and Ga–O"}, {"frequency_cm-1": 586, "symmetry": "Bg", "relative_intensity": null, "raman_active": true, "kinetic_energy": "O 96%", "motion": "stretches V–O and Ga–O"}, {"frequency_cm-1": 587, "symmetry": "Ag", "relative_intensity": null, "raman_active": true, "kinetic_energy": "O 99%", "motion": "stretches V–O and Ga–O"}, {"frequency_cm-1": 589, "symmetry": "Au (∥ b)", "relative_intensity": 0, "raman_active": false, "kinetic_energy": "O 97%", "motion": "stretches V–O"}, {"frequency_cm-1": 606, "symmetry": "Bu (⊥ b)", "relative_intensity": 3, "raman_active": false, "kinetic_energy": "O 96%", "motion": "stretches V–O"}, {"frequency_cm-1": 608, "symmetry": "Au (∥ b)", "relative_intensity": 0, "raman_active": false, "kinetic_energy": "O 96%", "motion": "stretches V–O"}, {"frequency_cm-1": 609, "symmetry": "Ag", "relative_intensity": null, "raman_active": true, "kinetic_energy": "O 97%", "motion": "stretches V–O"}, {"frequency_cm-1": 620, "symmetry": "Bg", "relative_intensity": null, "raman_active": true, "kinetic_energy": "O 96%", "motion": "stretches V–O"}, {"frequency_cm-1": 665, "symmetry": "Bg", "relative_intensity": null, "raman_active": true, "kinetic_energy": "O 90%", "motion": "stretches V–O and Ga–O"}, {"frequency_cm-1": 671, "symmetry": "Bg", "relative_intensity": null, "raman_active": true, "kinetic_energy": "O 93%", "motion": "stretches V–O"}, {"frequency_cm-1": 676, "symmetry": "Ag", "relative_intensity": null, "raman_active": true, "kinetic_energy": "O 95%", "motion": "stretches V–O and Ga–O"}, {"frequency_cm-1": 677, "symmetry": "Bu (⊥ b)", "relative_intensity": 2, "raman_active": false, "kinetic_energy": "O 89%", "motion": "stretches V–O"}, {"frequency_cm-1": 688, "symmetry": "Au (∥ b)", "relative_intensity": 0, "raman_active": false, "kinetic_energy": "O 82%, V 16%", "motion": "stretches V–O"}]}, "structure": {"cell": {"a": 8.75, "b": 5.021, "c": 13.68, "beta": 90.66}, "sites": [["Ga", "8f", 0.0005, 0.0048, 0.1468], ["V", "8f", 0.1652, 0.4918, 0.8135], ["V", "8f", 0.1646, 0.4995, 0.517], ["O", "4e", 0, 0.3004, 0.25], ["O", "8f", 0.0105, 0.3384, 0.9156], ["O", "8f", 0.1514, 0.1473, 0.7529], ["O", "8f", 0.1656, 0.2014, 0.4157], ["O", "8f", 0.179, 0.1506, 0.0842]], "relaxed_in": "r²SCAN+U (U = 1 eV on V)", "starting_structure": "a calculated one from the Alexandria database"}, "ground_state": {"method": "r²SCAN+U", "program": "dft", "energy_above_hull_meV_per_atom": 34, "magnetic_order": "antiferromagnetic"}, "notes_on_the_results": {"notes": ["The second strongest line, at 445 cm⁻¹, is 100% as strong as the strongest, so a small error could make them change places.", "The Born charges, as means over directions and each element's atoms, are 3.45 for Ga, 3.69 for V and −2.41 for O. A line's dipole needn't follow from the mean Born charges, since their principal values run from −3.85 to −1.47 for O.", "The remaining notes are on the crystal's structure and ground state.", "The crystal's relaxation began in space group P-3c1 with 30 atoms in the primitive cell, and didn't keep that symmetry.", "Against the structure on which the magnetic orders were first compared, the lowest one's relaxation shifts atoms by up to 0.05 Å."]}, "run_times": {"this_property": ["r²SCAN+U finite-difference Γ-point phonons with their ground state (60 atoms, 36 k-points, spin-polarised): 85 min on 16 vCPUs (AMD EPYC).", "r²SCAN+U single point with Berry-phase polarisation, 46 runs (60 atoms, 120 k-points, spin-polarised): 92 s to 8.1 min each on 16 vCPUs (AMD EPYC), summing to 4.9 h.", "HSE06 single point (60 atoms, 16 k-points, spin-polarised): 2.1 h on 16 vCPUs (AMD EPYC).", "HSE06 DFPT permittivity and Born charges with their ground state (60 atoms, 16 k-points, further k-points of its own for the field's response, spin-polarised): 34 min on 32 vCPUs (AMD EPYC).", "Together these used 154 vCPU-hours."]}}